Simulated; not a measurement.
{"material": "amorphous SiO₂/largely crystalline HfO₂ with an oxide layer of 50% Dy and 50% Pa", "family": "dipole layers between amorphous silica and largely crystalline hafnia", "design": {"dopant": "Dy", "codopant": "Pa", "share": 50}, "added_cations_1e14_per_cm2": {"Dy": 3.63, "Pa": 3.63}, "method": "Learned potentials made this structure. NEP89 quenched the two films, and PET-MAD relaxed them, and then, with every mass set to 25 u, melted the middle of the stack at 5000 K, held it at 3200 K for 4.5 ps, cooled it to 1400 K in 9 ps and then to 100 K, and relaxed it. r²SCAN in our DFT code at 500 eV (PAW, Γ point, dipole correction) then relaxed it for up to 12 steps, towards 0.12 eV/Å. Atoms tagged 0 stayed where the potentials put them, and those tagged 2 moved as one body. The undoped stacks' and crystalline oxides' values were calculated beforehand in our DFT code, with the same PAW files. A threshold shift is the vacuum step of a blank, which is the same stack with a layer of HfO₂, less this stack's. The learned potential is poor for open 4f shells, so it melted Y in place of Dy, and only the DFT relaxation tells the two apart. There Dy is trivalent, with its 4f electrons held in the core, so their levels are left out of the gap.", "check_against_measurements": "This method missed its check: for six elements, differences between mean shifts were 0.32 V off, where 0.25 was allowed and predicting no change gives 0.44. That supports a large change's direction, and not its size. The other quantities are unchecked. Measured with Dy alone, in other stacks: about −0.25 V from a 1 nm cap, of which an unknown share reached the interface (Van Elshocht et al., Journal of Vacuum Science and Technology B 27, 209, 2009). No measured shift was compared for Pa.", "limits": "There is no silicon channel, gate metal or fixed charge, and the layer was put at the interface by hand. The potentials have no explicit long-range electrostatics. PET-MAD's energies favour large dipoles more than r²SCAN's do, so it probably exaggerates differences between layers. The slab's free faces can set its gap. The melt's height is fixed by an assumed volume for each oxide, which the added thickness mostly repeats.", "note": "This is one small glass. Its step scatters from glass to glass by 0.6 to 1.2 V, depending on the layer, so only the mean of many is a prediction. A state's shares are as our DFT code divides it among the atoms, and another division would give other shares.", "caution": "Some of these results are doubtful; see the notes after them.", "zero_of_the_shifts": "The blank only adds HfO₂ to HfO₂, which should shift nothing, yet its vacuum step lies 0.26 ± 0.05 V from that of the stack with no layer, for an unknown cause. So the zero of these shifts is unsure by about that much, and those from the blank were mostly more negative than the measured ones. This layer's mean shift is negative from the blank and positive from the stack with no layer, so the calculation doesn't show which way it moves a threshold.", "threshold_shift_of_all_cells_V": {"mean": -0.192, "standard_error": 0.068, "cells": 128, "mean_from_the_stack_with_no_layer": 0.073}, "r2SCAN": {"vacuum_step_hafnia_less_silica_eV": -1.122, "slab_gap_eV": 2.884, "highest_filled_state_shares": {"Si": 0.0, "O": 0.96, "Hf": 0.04, "Pa": 0.0, "Dy": 0.0}, "lowest_empty_state_shares": {"Si": 0.0, "O": 0.09, "Hf": 0.01, "Pa": 0.9, "Dy": 0.0}, "threshold_shift_V": -0.352, "largest_force_left_eV_per_angstrom": 0.096, "dopants": {"Dy": {"effective_coordination_number": 5.19, "oxygen_bond_angstrom": 2.252, "share_of_its_oxygens_on_Si": 0.5, "share_of_its_oxygens_on_Hf": 0.45}, "Pa": {"effective_coordination_number": 5.26, "oxygen_bond_angstrom": 2.176, "share_of_its_oxygens_on_Si": 0.17, "share_of_its_oxygens_on_Hf": 0.7}}, "Si_O_Si_bridges": 43, "oxygens_on_one_Si": 10, "O_O_bonds": 0}, "structure_from_the_learned_potentials": {"cell_angstrom": [10.5, 10.5, 29.0], "elements": "Si Si O O O O O Si O O Si O O O Si O O O Si O O Si Si O O O O Si O O O O Si O Si O Si O Si O O O O O Si O Si Si Si O O Si Si O O O O O O Si O O O O O Si O Si Si O Si O O O O Hf O Hf Hf Hf O O O O O O Hf Hf Hf O O O Hf Hf Hf O O O O O Hf O O O O Hf Hf O O Hf O Hf O O O Hf Hf O O O Hf Hf O O Hf O Hf Hf O Hf O Hf O O O O O O O O O O O O O Pa O O Pa O O Dy Dy O O O O O O Dy O O O Pa Pa O O Dy", "tags": "000111010100000011001001000110110001111011011111100000000101101100010110222122122112112112122112112122221111222212121212121111222122111111112222111111111111111111111111", "positions_angstrom": [[7.484, 8.54, 6.042], [7.099, 0.85, 6.031], [1.597, 6.34, 5.7], [5.54, 1.49, 11.752], [7.696, 6.417, 11.138], [7.97, 0.418, 11.442], [4.735, 9.194, 8.709], [1.99, 7.55, 11.167], [6.748, 2.186, 5.165], [0.095, 0.142, 11.229], [2.865, 2.581, 6.167], [6.34, 3.605, 7.275], [8.898, 7.745, 6.089], [1.711, 3.65, 5.731], [1.023, 4.974, 6.342], [5.766, 0.5, 6.931], [3.73, 3.614, 12.111], [7.099, 4.077, 12.406], [5.43, 6.338, 5.806], [4.28, 2.982, 5.527], [5.302, 5.695, 11.568], [6.027, 9.98, 8.181], [9.657, 0.68, 7.861], [9.324, 2.832, 11.016], [5.428, 6.012, 7.421], [2.886, 7.628, 7.657], [1.308, 4.886, 7.944], [3.84, 5.039, 11.245], [1.036, 6.545, 10.316], [9.919, 5.189, 6.15], [5.732, 9.348, 11.667], [9.697, 6.445, 12.772], [6.574, 5.019, 8.058], [10.076, 2.051, 8.655], [5.82, 3.424, 5.734], [1.393, 3.16, 10.015], [6.35, 0.206, 11.11], [6.983, 2.171, 14.396], [8.496, 7.361, 12.187], [6.456, 7.503, 5.376], [3.597, 1.88, 10.14], [9.856, 4.698, 9.462], [7.07, 8.876, 7.59], [7.51, 7.805, 13.4], [6.809, 5.082, 11.183], [6.588, 4.624, 9.632], [10.039, 5.753, 14.199], [3.981, 1.96, 11.705], [9.195, 10.068, 10.685], [3.097, 2.569, 7.767], [2.08, 8.963, 5.571], [1.762, 10.338, 6.401], [2.645, 7.499, 6.052], [8.332, 1.097, 7.051], [2.472, 10.2, 7.845], [7.482, 9.965, 5.231], [10.321, 6.966, 8.101], [2.654, 8.574, 10.079], [4.007, 6.961, 5.363], [0.444, 5.799, 9.031], [3.02, 1.23, 12.761], [2.395, 1.121, 5.646], [9.288, 10.113, 9.055], [3.559, 4.517, 9.729], [0.201, 0.15, 6.731], [9.241, 6.435, 6.979], [7.943, 5.784, 7.671], [10.265, 3.149, 9.809], [3.154, 8.936, 8.579], [1.529, 8.464, 12.408], [2.847, 3.058, 9.303], [5.884, 4.93, 5.078], [5.819, 4.046, 21.905], [5.821, 7.546, 21.899], [8.347, 0.553, 22.099], [0.579, 7.218, 17.053], [8.344, 7.551, 22.096], [4.563, 0.546, 23.483], [2.943, 0.707, 19.728], [9.812, 4.049, 23.494], [3.093, 7.543, 22.09], [9.464, 0.238, 17.174], [0.947, 5.011, 14.174], [0.572, 0.559, 21.901], [3.008, 3.854, 18.561], [2.535, 6.344, 17.403], [4.564, 4.044, 23.488], [3.204, 4.553, 16.652], [6.532, 5.968, 18.62], [5.852, 2.298, 23.862], [1.856, 2.268, 20.313], [0.568, 4.046, 21.911], [9.813, 7.549, 23.483], [5.814, 2.129, 17.99], [9.097, 3.941, 16.682], [3.413, 2.292, 23.917], [2.295, 5.627, 20.318], [9.247, 7.78, 17.93], [0.604, 9.301, 23.845], [2.082, 0.604, 17.956], [1.981, 9.297, 22.378], [0.57, 7.545, 21.901], [3.097, 0.549, 22.092], [3.414, 9.294, 23.903], [3.831, 8.83, 18.08], [9.496, 7.436, 20.022], [8.221, 0.835, 15.607], [4.676, 1.042, 16.702], [8.663, 5.804, 23.916], [9.816, 0.55, 23.486], [5.823, 0.556, 21.903], [1.977, 2.296, 22.391], [5.143, 3.969, 16.827], [5.852, 9.297, 23.85], [0.926, 7.621, 19.067], [7.229, 5.799, 22.388], [7.837, 9.468, 18.165], [8.344, 4.05, 22.108], [6.613, 7.809, 17.806], [3.414, 5.799, 23.914], [2.963, 7.5, 19.286], [7.231, 9.301, 22.386], [9.758, 2.367, 15.535], [9.313, 0.256, 13.996], [0.61, 1.436, 16.83], [4.501, 1.984, 19.669], [4.561, 7.544, 23.478], [1.976, 5.794, 22.39], [8.665, 9.3, 23.914], [4.318, 4.137, 20.072], [0.603, 5.801, 23.862], [7.228, 2.3, 22.393], [7.64, 6.247, 20.156], [1.896, 3.128, 16.244], [1.65, 8.657, 16.163], [8.83, 4.663, 14.644], [9.944, 5.428, 19.991], [10.2, 2.805, 18.16], [5.982, 6.121, 14.718], [7.512, 2.585, 16.86], [8.665, 2.299, 23.922], [5.852, 5.798, 23.855], [0.604, 2.296, 23.865], [3.093, 4.045, 22.105], [0.474, 2.073, 13.047], [0.908, 0.039, 13.161], [3.916, 4.268, 14.693], [4.33, 8.874, 14.654], [0.87, 4.227, 19.341], [7.593, 5.34, 16.943], [1.655, 0.672, 15.153], [7.657, 7.377, 15.723], [5.288, 7.806, 13.038], [6.095, 3.924, 19.187], [9.871, 6.964, 15.318], [0.09, 5.2, 17.318], [2.565, 9.304, 20.317], [7.417, 9.572, 16.037], [9.056, 8.56, 11.254], [2.074, 3.163, 14.003], [6.802, 0.564, 18.602], [8.314, 9.077, 20.096], [6.472, 0.301, 9.486], [3.409, 9.845, 16.254], [6.123, 4.094, 14.825], [4.628, 6.086, 19.404], [3.046, 6.39, 11.769], [8.767, 2.452, 12.93]]}, "structure_after_r2SCAN": {"cell_angstrom": [10.5, 10.5, 29.0], "elements": "Si Si O O O O O Si O O Si O O O Si O O O Si O O Si Si O O O O Si O O O O Si O Si O Si O Si O O O O O Si O Si Si Si O O Si Si O O O O O O Si O O O O O Si O Si Si O Si O O O O Hf O Hf Hf Hf O O O O O O Hf Hf Hf O O O Hf Hf Hf O O O O O Hf O O O O Hf Hf O O Hf O Hf O O O Hf Hf O O O Hf Hf O O Hf O Hf Hf O Hf O Hf O O O O O O O O O O O O O Pa O O Pa O O Dy Dy O O O O O O Dy O O O Pa Pa O O Dy", "tags": "000111010100000011001001000110110001111011011111100000000101101100010110222122122112112112122112112122221111222212121212121111222122111111112222111111111111111111111111", "positions_angstrom": [[7.484, 8.54, 6.042], [7.099, 0.85, 6.031], [1.597, 6.34, 5.7], [5.816, 1.457, 11.661], [7.777, 6.388, 11.293], [8.23, 0.275, 11.404], [4.735, 9.194, 8.709], [2.127, 7.437, 11.132], [6.748, 2.186, 5.165], [0.347, 0.014, 11.179], [2.865, 2.581, 6.167], [6.34, 3.605, 7.275], [8.898, 7.745, 6.089], [1.711, 3.65, 5.731], [1.023, 4.974, 6.342], [5.766, 0.5, 6.931], [3.912, 3.488, 12.045], [7.32, 3.966, 12.389], [5.43, 6.338, 5.806], [4.28, 2.982, 5.527], [5.452, 5.561, 11.607], [6.027, 9.98, 8.181], [9.657, 0.68, 7.861], [9.486, 2.792, 11.039], [5.428, 6.012, 7.421], [2.886, 7.628, 7.657], [1.308, 4.886, 7.944], [3.991, 4.937, 11.216], [1.122, 6.504, 10.278], [9.919, 5.189, 6.15], [6.019, 9.275, 11.65], [10.015, 6.224, 12.66], [6.574, 5.019, 8.058], [10.076, 2.051, 8.655], [5.82, 3.424, 5.734], [1.491, 3.118, 9.985], [6.613, 0.134, 11.077], [7.533, 1.949, 14.389], [8.866, 7.252, 12.156], [6.456, 7.503, 5.376], [3.74, 1.798, 10.079], [9.901, 4.682, 9.492], [7.07, 8.876, 7.59], [8.054, 7.835, 13.426], [6.965, 4.994, 11.197], [6.705, 4.618, 9.634], [10.493, 5.492, 14.039], [4.25, 1.865, 11.605], [9.445, 9.938, 10.645], [3.097, 2.569, 7.767], [2.08, 8.963, 5.571], [1.762, 10.338, 6.401], [2.645, 7.499, 6.052], [8.332, 1.097, 7.051], [2.472, 10.2, 7.845], [7.482, 9.965, 5.231], [10.321, 6.966, 8.101], [2.698, 8.552, 10.084], [4.007, 6.961, 5.363], [0.461, 5.795, 9.018], [3.394, 1.048, 12.683], [2.395, 1.121, 5.646], [9.409, 10.058, 9.022], [3.714, 4.431, 9.695], [0.201, 0.15, 6.731], [9.241, 6.435, 6.979], [7.943, 5.784, 7.671], [10.362, 3.134, 9.797], [3.154, 8.936, 8.579], [1.694, 8.296, 12.424], [2.95, 3.0, 9.306], [5.884, 4.93, 5.078], [6.736, 3.683, 21.78], [6.738, 7.184, 21.774], [9.263, 0.19, 21.974], [1.236, 6.896, 16.942], [9.26, 7.188, 21.971], [5.479, 0.183, 23.358], [3.721, 0.363, 19.567], [10.729, 3.686, 23.369], [4.009, 7.18, 21.964], [10.117, -0.036, 17.102], [1.41, 4.782, 13.938], [1.489, 0.196, 21.776], [3.771, 3.541, 18.462], [3.235, 6.032, 17.256], [5.481, 3.681, 23.363], [3.901, 4.242, 16.576], [7.283, 5.695, 18.541], [6.769, 1.935, 23.737], [2.663, 1.937, 20.178], [1.485, 3.684, 21.786], [10.729, 7.187, 23.358], [6.515, 1.836, 17.925], [9.748, 3.68, 16.621], [4.33, 1.929, 23.792], [3.129, 5.248, 20.198], [9.982, 7.522, 17.848], [1.521, 8.938, 23.72], [2.719, 0.295, 17.855], [2.898, 8.934, 22.253], [1.487, 7.182, 21.776], [4.013, 0.187, 21.967], [4.33, 8.931, 23.778], [4.513, 8.532, 17.898], [10.291, 7.113, 19.927], [8.799, 0.617, 15.579], [5.293, 0.724, 16.762], [9.58, 5.442, 23.791], [10.733, 0.188, 23.361], [6.74, 0.194, 21.778], [2.894, 1.934, 22.266], [5.833, 3.626, 16.656], [6.769, 8.935, 23.725], [1.679, 7.266, 18.943], [8.145, 5.436, 22.263], [8.577, 9.204, 18.131], [9.261, 3.687, 21.983], [7.352, 7.548, 17.762], [4.331, 5.436, 23.789], [3.713, 7.168, 19.12], [8.148, 8.938, 22.261], [10.411, 2.131, 15.466], [9.807, 0.11, 13.894], [1.227, 1.158, 16.78], [5.252, 1.693, 19.607], [5.478, 7.181, 23.353], [2.893, 5.431, 22.265], [9.582, 8.937, 23.789], [5.052, 3.844, 19.968], [1.52, 5.438, 23.737], [8.145, 1.938, 22.268], [8.479, 5.886, 20.017], [2.498, 2.898, 16.21], [2.253, 8.374, 16.075], [9.348, 4.335, 14.479], [10.814, 5.142, 20.025], [10.854, 2.528, 18.116], [6.596, 5.953, 14.617], [8.235, 2.296, 16.85], [9.582, 1.936, 23.797], [6.769, 5.435, 23.73], [1.521, 1.933, 23.74], [4.01, 3.683, 21.98], [0.949, 1.928, 12.925], [1.336, -0.088, 13.046], [4.488, 4.025, 14.596], [4.946, 8.633, 14.599], [1.614, 3.859, 19.298], [8.245, 5.086, 16.815], [2.196, 0.435, 15.059], [8.231, 7.168, 15.667], [5.873, 7.635, 12.985], [6.804, 3.661, 19.035], [10.41, 6.617, 15.239], [0.75, 4.896, 17.306], [3.381, 8.96, 20.175], [8.078, 9.342, 16.016], [9.366, 8.382, 11.116], [2.54, 2.949, 13.998], [7.536, 0.294, 18.555], [9.079, 8.759, 20.041], [6.595, 0.261, 9.457], [3.99, 9.588, 16.15], [6.702, 3.918, 14.677], [5.382, 5.819, 19.272], [3.171, 6.265, 11.662], [9.285, 2.288, 12.98]]}, "notes_on_the_results": {"known_limit": "Where our DFT code holds a lanthanide's 4f shell in the core, it uses pslibrary's PAW files with an added f projector. That projector was set by agreement with VASP, so a repeat in VASP isn't wholly independent. "}, "run_times": ["melt and quench of 2 cells with the learned potential PET-MAD, 64 runs (168 atoms): 2,068 to 5,717 s each on 4 vCPUs (AMD EPYC, Intel Xeon).", "r²SCAN relaxation in our DFT code, 128 runs (168 atoms): 324 to 1,745 s each on 16 vCPUs (AMD EPYC, Intel Xeon).", "HSE06 single point in our DFT code, 4 runs (168 atoms): 558 to 1,203 s each on 16 vCPUs (AMD EPYC, Intel Xeon)."]}